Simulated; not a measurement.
{"formula": "LaYTe3", "space_group": "Pnma", "property": "electric field gradients and quadrupole couplings", "method": {"name": "r²SCAN+rVV10", "program": "dft", "known_error": "In our tests on 74 crystals, 83 quadrupole couplings of various elements lay typically 10% from the measured ones, and within 25% four times in five, though small ones can be far off."}, "notes": ["The gradients are for atoms at rest. Vzz is the tensor's principal value of largest size. A coupling is the size of eQVzz/h, for the isotope's tabulated quadrupole moment Q (Stone, IAEA, INDC(NDS)-0833, 2021). A site's number counts its element's sites in the structure's order.", "Spin–orbit coupling is left out, which can move the gradients at and beside Te. In our tests it moved some heavy elements' by next to nothing, and Bi's in Bi₂Se₃ by over half.", "The remaining notes are on the crystal's structure and ground state.", "The ground state's band edges weren't searched for again with spin–orbit coupling, so its gap with that may be too wide. The ground state's two gaps alone don't show whether spin–orbit coupling has inverted the bands.", "With spin–orbit coupling a gap in r²SCAN+rVV10 is usually too narrow, unless the bands are inverted, so it needn't be nearer the real one than the gap without."], "caution": "The crystal's structure or ground state is in some doubt; see the notes after the results.", "values": {"sites": {"La": {"Vzz_1e21_V_per_m2": -6.35, "asymmetry": 0.17, "Vzz_axis": "along b", "isotope": "139La", "quadrupole_coupling_size_MHz": 31.7, "highest_NQR_line_MHz": 6.76}, "Y": {"Vzz_1e21_V_per_m2": -2.65, "asymmetry": 0.13}, "Te1": {"Vzz_1e21_V_per_m2": -8.28, "asymmetry": 0.29}, "Te2": {"Vzz_1e21_V_per_m2": 6.32, "asymmetry": 0.75}, "Te3": {"Vzz_1e21_V_per_m2": -6.09, "asymmetry": 0.43}}}, "structure": {"cell": {"a": 8.329, "b": 4.468, "c": 17.346}, "sites": [["La", "4c", 0.1356, 0.25, 0.1998], ["Y", "4c", 0.2711, 0.25, 0.9575], ["Te", "4c", 0.0066, 0.25, 0.3947], ["Te", "4c", 0.1555, 0.25, 0.7848], ["Te", "4c", 0.378, 0.25, 0.5614]], "relaxed_in": "r²SCAN+rVV10", "starting_structure": "a calculated one from the Alexandria database"}, "ground_state": {"method": "r²SCAN+rVV10", "program": "dft", "energy_above_hull_meV_per_atom": 12, "magnetic_order": "none"}, "notes_on_the_results": {"notes": ["The remaining notes are on the crystal's structure and ground state.", "Another structure of this formula, one from Alexandria in space group Cmcm, lies 7 meV per atom below the crystal.", "In r²SCAN+rVV10, a gap as narrow as this crystal's is often half the real one, or less."]}, "run_times": {"this_property": ["r²SCAN+rVV10 single point with electric field gradients (20 atoms, 72 k-points): 14 s on 16 vCPUs (AMD EPYC)."]}}